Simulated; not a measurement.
{"formula": "Ba2GaF8", "space_group": "P-1", "property": "band gap", "method": {"name": "HSE06, without phonons or spin–orbit coupling", "program": "dft", "known_error": "In our tests HSE06 and r²SCAN disagreed on which magnets are half-metals, as on Co₂MnSi and Co₂FeSi, and we have no test of one spin's gap against measurement."}, "notes": ["HSE06 exaggerates a metal's splitting of the spins, and can make a half-metal of one that really has no such gap, or no moments.", "The calculation keeps the crystal's symmetry, so it could miss a gap that needs orbitals or charges to order, or atoms to pair.", "The remaining notes are on the crystal's structure and ground state.", "Without a U, r²SCAN can turn an insulating oxide or halide with moments into a metal.", "r²SCAN can give a metal moments that are too large, or that the real one lacks, and can choose the wrong order."], "values": {"band_gap_eV": 0.0, "gap_of_one_spin_eV": 9.15, "sizes_of_the_largest_moments_within_atomic_spheres_μB": {"F": 0.35}}, "structure": {"cell": {"a": 4.833, "b": 4.963, "c": 7.27, "alpha": 103.61, "beta": 105.49, "gamma": 94.97}, "sites": [["Ba", "2i", 0.294, 0.3308, 0.6906], ["Ga", "1a", 0, 0, 0], ["F", "2i", 0.0111, 0.7954, 0.7416], ["F", "2i", 0.1759, 0.7474, 0.1292], ["F", "2i", 0.3011, 0.7687, 0.5132], ["F", "2i", 0.3586, 0.2233, 0.0447]], "relaxed_in": "r²SCAN", "starting_structure": "a calculated one from the Alexandria database"}, "ground_state": {"method": "r²SCAN", "program": "dft", "energy_above_hull_meV_per_atom": 68, "band_gap_eV": 0.0, "magnetic_order": "ferromagnetic"}, "notes_on_the_results": {"notes": ["The bands touch, cross or nearly do, so any gap is under 0.05 eV.", "The band edges aren't followed once the gap has closed, so how far the bands overlap or have crossed is unknown.", "It is a half-metal in HSE06: the majority spin has a gap of 9.15 eV, with the Fermi level about 0.8 eV above the gap's lower edge.", "In r²SCAN it is a half-metal too.", "The remaining notes are on the crystal's structure and ground state.", "The ground state's Fermi level lies about 0.2 eV below a gap of about 7.4 eV, with 1 hole between them for every 11 atoms."]}, "run_times": {"this_property": ["HSE06 single point with band energies (11 atoms, 120 k-points, bands at 14 k-points, spin-polarised): 87 s on 16 vCPUs (AMD EPYC)."]}}